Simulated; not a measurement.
{"property": "XPS core-level shifts at a defect", "host": "zinc-blende AlAs", "formula": "AlAs", "space_group": "F-43m", "defect": "Si on a site of Al next to Si on a site of Al", "symbol": "Si_Al–Si_Al(0)", "charge": 0, "series": ["Core-level shifts of Si in zinc-blende AlAs", "Core-level shifts of the host's atoms around a guest on a site of Al next to Si on a site of Al in zinc-blende AlAs"], "method": "Every value is calculated by DFT, and not measured, in the plane-wave PAW program VASP 6.6.1. The cell has 216 sites, on a lattice from r²SCAN in our DFT code, with one mean-value k-point, a cutoff of 320 eV and the PAW files Al_GW, As_GW and Si_GW. The start is the lowest state of this charge in an earlier search of many sites, shapes and spins, in r²SCAN and HSE06. Its relaxation is in the meta-GGA r²SCAN, as a closed shell. That state's bonds, charges and core levels are used to choose at most three atoms, within 5.5 Å of the defect. On that structure, r²SCAN, the screened hybrid HSE06 and the GGA PBEsol give each one's binding energy as the difference of two total energies (ΔSCF), without and with a whole core hole. Its electron leaves the cell, the valence electrons relax, and the atoms and the other core electrons are held. The hole has no spin, and there is no spin–orbit coupling. Such an energy holds a constant of the PAW file, so only its shift is given, from a reference in the same supercell. Our own code aligns each cell with the perfect one by its far atoms' core levels, and takes out the potential of a charged defect's images, as Kumagai and Oba's point charges (Phys. Rev. B 89, 195205) in the crystal's calculated static permittivity. Bader charges are from critic2, with the smooth valence density summed in the whole density's basins, so they can differ from all-electron ones. The warm-ups start from neutral atoms' density, which in a charged cell draws a harmless warning from VASP's mixer (BRMIX).", "definitions": "A positive shift is to a higher binding energy. It's that between two peaks of one sample, with one Fermi level, in the limit of few defects. A defect that moves the Fermi level also moves all the peaks together, which isn't counted. A charged defect's own potential is counted, with no screening by free carriers or by a nearby defect of the other sign. The initial-state part is from the Kohn–Sham core level in the ground state, and the screening part is the rest, which is negative where the electrons screen the hole better than at the reference. The final state is the one that an SCF with a closed shell reached, and there are no satellites, widths or intensities. Few atoms lie beside a dilute defect, so a shift doesn't show that its peak could be seen. A small v is a vacancy.", "lab_check": "This method missed its lab check, whose mark was a mean miss of 25%. On 36 shifts of a host's atom with one or two known bonds changed, r²SCAN's mean miss was 0.63 eV, or 56% of the measured shifts' mean size (59% in HSE06 and 52% in PBEsol). Of the 34 that were measured at 0.3 eV or more, it gave 33 the right sign and 1 almost no shift, but it gave the smaller shift of Si–H in silicon the wrong sign. All are lines of O, C, Si, Ge or As, so no metal's line was checked, and none was measured at a lone defect in a bulk crystal. They are of the same bond at a surface, at an interface or in a film, where its strain, screening and charge differ. Our shift was too large in 13 of the 14 where our defect was charged (mostly O–H), and too small in 15 of the 22 where it was neutral. On 6 shifts between two forms of a guest, mostly in heavily doped or implanted samples, r²SCAN's mean miss was 2.55 eV (89%), with every sign right. Most of that miss is from two shifts in SiO₂ between forms of opposite charge, which it made about 2.5 times too large.", "known_error": "In our tests in r²SCAN, a cell about twice as large moved 35 shifts at 16 charged defects by a mean 0.02 eV (1.5% of their mean size) and at most 0.08, and 12 shifts at 6 neutral ones by a mean 0.04 eV (6%) and at most 0.15, at a deep defect in silicon. A cutoff of 600 eV with harder PAW files for the light elements moved 20 shifts by a mean 0.01 eV (0.7%). Like atoms' core levels in the perfect cells differ by up to 0.04 eV, and mostly by under 0.01, so a shift of under 0.1 eV means little. Searching 61 defects again, with three times the random moves, found a lower state at 7 of their 183 stable charges (4%).", "notes": ["With one k-point, atoms that should be alike beside a deep defect in silicon can differ in their places and shifts, and the most shifted of them is the one given. This host has shown the same error.", "In our tests on a few gas molecules, the frozen core of this PAW file for Si made Si 2p shifts about 10% larger than all-electron ΔSCF's in PySCF with bonds to F or Cl, and about 20% with bonds to O.", "This PAW file for As freezes the shallow 3d shell that holds the hole, which can put its shifts off, above all beside O or F. "], "lines": [{"line": "Si 2p", "atom": "Si1", "which": "the defect's own Si", "neighbours_in_r²SCAN": "3 As at 2.40 Å and 3 Al at 2.94 to 2.96 Å", "Bader_charge_in_r²SCAN_e": 0.59, "against": "the line of Si_Al(+1) in the same crystal", "note": "With the hole in the reference the far atoms feel only part of the charge that they do of a hole in the perfect crystal (72% in r²SCAN). So some charge may have fallen towards that hole, or another final state may lie close by, and this shift is less sure.", "shift_eV": {"r²SCAN": -1.67, "HSE06": -1.65, "PBEsol": -1.45}, "agreement_between_methods": "The three methods agree on the sign. They span 0.22 eV, or 14% of their mean size.", "parts_in_r²SCAN_eV": {"initial_state": -1.61, "screening": -0.06}, "alignment_and_images_included_in_r²SCAN_eV": -0.23, "reference_sites_in_r²SCAN": [{"neighbours": "4 As at 2.40 Å"}]}, {"line": "Si 2p", "atom": "Si2", "which": "the defect's own Si", "neighbours_in_r²SCAN": "4 As at 2.34 to 2.41 Å", "Bader_charge_in_r²SCAN_e": 1.2, "against": "the line of Si_Al(+1) in the same crystal", "note": "With the hole in the reference the far atoms feel only part of the charge that they do of a hole in the perfect crystal (72% in r²SCAN). So some charge may have fallen towards that hole, or another final state may lie close by, and this shift is less sure.", "shift_eV": {"r²SCAN": -0.53, "HSE06": -0.53, "PBEsol": -0.5}, "agreement_between_methods": "The three methods agree on the sign. They span 0.03 eV, or 6% of their mean size.", "parts_in_r²SCAN_eV": {"initial_state": -0.55, "screening": 0.02}, "alignment_and_images_included_in_r²SCAN_eV": -0.23, "reference_sites_in_r²SCAN": [{"neighbours": "4 As at 2.40 Å"}]}, {"line": "As 3d", "atom": "As3", "which": "the As whose bonds the defect changes most, or one of several such, which is on or near a site of its own, 2.3 Å from the nearest part of the defect", "neighbours_in_r²SCAN": "1 Si at 2.34 Å and 2 Al at 2.46 Å", "Bader_charge_in_r²SCAN_e": -1.41, "against": "the line of As in the perfect crystal", "shift_eV": {"r²SCAN": -0.27, "HSE06": -0.27, "PBEsol": -0.24}, "agreement_between_methods": "The three methods agree on the sign. They span 0.03 eV, or 12% of their mean size.", "parts_in_r²SCAN_eV": {"initial_state": -0.21, "screening": -0.06}, "alignment_and_images_included_in_r²SCAN_eV": 0.0, "reference_sites_in_r²SCAN": [{"neighbours": "4 Al at 2.46 Å", "Bader_charge_e": -1.99}]}], "structure_in_r²SCAN": {"shape": "One Si lies between the sites, with 3 As at 2.40 Å and 3 Al at 2.94 to 2.96 Å. One Si lies on a 4-fold site of Al, with 4 As at 2.34 to 2.41 Å. A 4-fold site of Al is empty, 1.41 Å from the Si and 3.99 Å from the Si. Those two atoms are 5.22 Å apart.", "largest_force_eV_per_Å": 0.02, "triplet_above_the_closed_shell_at_this_structure_and_k_point_eV": 1.46, "nearest_and_most_shifted_atoms": {"columns": "atom, x, y and z (Å from the defect's middle), Bader charge (e), and initial-state shift (eV; Al 2p, As 3d and Si 2p) from its own site in the perfect crystal, or for one of the defect's own atoms from its reference", "rows": ["Si1 -0.563 -1.485 -1.485 +0.59 -1.61", "Si2 0.326 2.154 2.154 +1.20 -0.55", "As3 1.480 0.718 0.715 -1.41 -0.21", "As4 1.628 3.579 3.579 -1.68 +0.46", "As5 1.681 -2.087 -2.090 -1.73 +0.11", "As6 -1.166 0.759 -2.088 -1.73 +0.13", "As7 -1.173 -2.093 0.757 -1.73 +0.13", "As8 -1.116 0.817 3.548 -1.70 +0.49", "As9 -1.118 3.549 0.817 -1.70 +0.49", "Al10 0.202 -3.489 -3.489 +1.99 -0.13", "Al11 -2.579 -0.709 -3.490 +1.99 -0.13", "Al12 -2.586 -3.496 -0.705 +1.99 -0.14", "As13 -1.187 -4.967 -2.095 -1.98 -0.10", "As14 -1.184 -2.095 -4.970 -1.98 -0.10", "As15 -4.057 -2.095 -2.093 -1.99 -0.09", "Al16 3.013 -0.569 2.150 +1.97 -0.10", "Al17 -2.572 2.135 -0.631 +1.98 +0.15", "Al18 -2.572 -0.631 2.135 +1.98 +0.14"]}, "references": {"Si_Al(+1)": "One Si lies on a 4-fold site of Al, with 4 As at 2.40 Å."}, "primitive_cell_Å": ["2.8394 -2.8394 0.0000", "-2.8394 0.0000 -2.8393", "2.8394 2.8394 0.0000"], "supercell_matrix": [[-3, -6, -3], [-3, 0, 3], [-3, 0, -3]], "nearest_image_Å": 17}, "run_times": ["r²SCAN relaxation in VASP, with core levels and a triplet's single point, 2 runs (216 atoms): 805 to 1,244 s each on 16 vCPUs (AMD EPYC).", "r²SCAN relaxation of the perfect cell in VASP, with core levels (216 atoms): 472 s on 16 vCPUs (AMD EPYC).", "r²SCAN single point in VASP, and its Bader charges in critic2, 3 runs (216 atoms): 317 to 383 s each on 16 vCPUs (AMD EPYC, Intel Xeon).", "r²SCAN single points without a core hole and with each, in VASP, from a semilocal warm-up, 3 runs (216 atoms): 664 to 1,678 s each on 16 vCPUs (AMD EPYC).", "HSE06 single point without a core hole, in VASP, from a semilocal warm-up, 3 runs (216 atoms): 947 to 1,488 s each on 16 vCPUs (AMD EPYC, Intel Xeon).", "HSE06 single point with a core hole, in VASP, from a semilocal warm-up, 5 runs (216 atoms): 1,241 to 1,842 s each on 16 vCPUs (AMD EPYC, Intel Xeon).", "PBEsol single points without a core hole and with each, in VASP, from a semilocal warm-up, 3 runs (216 atoms): 293 to 419 s each on 16 vCPUs (AMD EPYC, Intel Xeon).", "PBEsol single point without a core hole, in VASP, from a semilocal warm-up (216 atoms): 310 s on 16 vCPUs (AMD EPYC)."]}